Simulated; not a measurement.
{"series": "A free film of a compound in the phase monoclinic (P2₁/c) with (110) faces, 8 layers of cations thick, at its crystal's own lattice, with 1 × (O replaced by 2 Cl) on each face of the cell", "what_changes": "the compound", "about": "These values are gathered from the members' own records, and the series may have further members that aren't given here. A pair of members is compared in the methods that have both. The methods disagree on it if two put it in opposite orders, each by more than any stated margin, and it's otherwise too close to tell if one is within that margin. Signs are counted likewise. A percentage is null where the mean size is within the margin. Agreement between methods doesn't show that they're right.", "quantities": [{"quantity": "the mean surface energy of its two faces, against free HCl and H2O at 0 K, in J/m²", "methods_and_checks": ["Single points, in VASP unless another code is named, on r²SCAN+rVV10 structures that the learned potential PET-MAD searched, at 0 K with static nuclei. One-shot HSE06 is HSE06's energy and levels on r²SCAN+rVV10's orbitals, without self-consistency. It hasn't been checked against measurements. A search with twice the effort, from another seed, found a lower form, by over 0.02 J/m², in 3 of 34 films with an ending or moved ions that keep their phase. The largest gain was 0.09 J/m², or 8% of their mean surface energy. The records give the forms so found, but a film with no such start may have missed as much."], "members": [{"member": "HfO2", "r²SCAN+rVV10": 0.877, "r²SCAN": 0.729, "PBEsol": 0.657, "LDA": 0.758, "one-shot HSE06": 0.616}, {"member": "ZrO2", "r²SCAN+rVV10": 0.734, "r²SCAN": 0.599, "PBEsol": 0.548, "LDA": 0.647, "one-shot HSE06": 0.512}, {"member": "Hf0.5Zr0.5O2", "r²SCAN+rVV10": 0.803, "r²SCAN": 0.662, "PBEsol": 0.6, "LDA": 0.699, "one-shot HSE06": 0.562}], "agreement": {"margin": 0.02, "all methods": {"on_each_member's_sign": {"agree": 3, "disagree": 0}, "on_each_pair's_order": {"agree": 3, "disagree": 0}}, "r²SCAN against r²SCAN+rVV10": {"on_each_member's_sign": {"agree": 3, "disagree": 0}, "on_each_pair's_order": {"agree": 3, "disagree": 0}, "mean_difference": -0.141, "mean_absolute_difference_as_percent_of_the_mean_size": 17.6, "mean_absolute_difference_in_changes_between_members_as_percent_of_their_mean_size": 9.1}, "PBEsol against r²SCAN+rVV10": {"on_each_member's_sign": {"agree": 3, "disagree": 0}, "on_each_pair's_order": {"agree": 3, "disagree": 0}, "mean_difference": -0.203, "mean_absolute_difference_as_percent_of_the_mean_size": 25.2, "mean_absolute_difference_in_changes_between_members_as_percent_of_their_mean_size": 23.8}, "LDA against r²SCAN+rVV10": {"on_each_member's_sign": {"agree": 3, "disagree": 0}, "on_each_pair's_order": {"agree": 3, "disagree": 0}, "mean_difference": -0.103, "mean_absolute_difference_as_percent_of_the_mean_size": 12.8, "mean_absolute_difference_in_changes_between_members_as_percent_of_their_mean_size": 22.4}, "one-shot HSE06 against r²SCAN+rVV10": {"on_each_member's_sign": {"agree": 3, "disagree": 0}, "on_each_pair's_order": {"agree": 3, "disagree": 0}, "mean_difference": -0.241, "mean_absolute_difference_as_percent_of_the_mean_size": 30.0, "mean_absolute_difference_in_changes_between_members_as_percent_of_their_mean_size": 27.3}}}, {"quantity": "the film's energy over the compound's usual crystal, against free HCl and H2O at 0 K, in meV per cation", "methods_and_checks": ["Single points, in VASP unless another code is named, on r²SCAN+rVV10 structures that the learned potential PET-MAD searched, at 0 K with static nuclei. One-shot HSE06 is HSE06's energy and levels on r²SCAN+rVV10's orbitals, without self-consistency. It hasn't been checked against measurements. A search with twice the effort, from another seed, found a lower form, by over 0.02 J/m², in 3 of 34 films with an ending or moved ions that keep their phase. The largest gain was 0.09 J/m², or 8% of their mean surface energy. The records give the forms so found, but a film with no such start may have missed as much."], "members": [{"member": "HfO2", "r²SCAN+rVV10": 259.2, "r²SCAN": 215.5, "PBEsol": 194.0, "LDA": 223.9, "one-shot HSE06": 181.9}, {"member": "ZrO2", "r²SCAN+rVV10": 220.7, "r²SCAN": 180.2, "PBEsol": 164.7, "LDA": 194.6, "one-shot HSE06": 153.9}, {"member": "Hf0.5Zr0.5O2", "r²SCAN+rVV10": 239.7, "r²SCAN": 197.6, "PBEsol": 179.1, "LDA": 208.7, "one-shot HSE06": 167.6}], "agreement": {"margin": 3.0, "all methods": {"on_each_member's_sign": {"agree": 3, "disagree": 0}, "on_each_pair's_order": {"agree": 3, "disagree": 0}}, "r²SCAN against r²SCAN+rVV10": {"on_each_member's_sign": {"agree": 3, "disagree": 0}, "on_each_pair's_order": {"agree": 3, "disagree": 0}, "mean_difference": -42.1, "mean_absolute_difference_as_percent_of_the_mean_size": 17.6, "mean_absolute_difference_in_changes_between_members_as_percent_of_their_mean_size": 8.3}, "PBEsol against r²SCAN+rVV10": {"on_each_member's_sign": {"agree": 3, "disagree": 0}, "on_each_pair's_order": {"agree": 3, "disagree": 0}, "mean_difference": -60.6, "mean_absolute_difference_as_percent_of_the_mean_size": 25.3, "mean_absolute_difference_in_changes_between_members_as_percent_of_their_mean_size": 23.9}, "LDA against r²SCAN+rVV10": {"on_each_member's_sign": {"agree": 3, "disagree": 0}, "on_each_pair's_order": {"agree": 3, "disagree": 0}, "mean_difference": -30.8, "mean_absolute_difference_as_percent_of_the_mean_size": 12.8, "mean_absolute_difference_in_changes_between_members_as_percent_of_their_mean_size": 23.9}, "one-shot HSE06 against r²SCAN+rVV10": {"on_each_member's_sign": {"agree": 3, "disagree": 0}, "on_each_pair's_order": {"agree": 3, "disagree": 0}, "mean_difference": -72.1, "mean_absolute_difference_as_percent_of_the_mean_size": 30.0, "mean_absolute_difference_in_changes_between_members_as_percent_of_their_mean_size": 27.3}}}, {"quantity": "the film's gap, in eV", "methods_and_checks": ["Single points, in VASP unless another code is named, on r²SCAN+rVV10 structures that the learned potential PET-MAD searched, at 0 K with static nuclei. One-shot HSE06 is HSE06's energy and levels on r²SCAN+rVV10's orbitals, without self-consistency. The crystals' ionisation energies in HSE06, one-shot or self-consistent, against 9 from photoemission on oxides and GaN: 7% off on average (our mark is 10%), and 3 are too large in size; the changes between them are 71% off (mark 50%), and 24 of 27 go the right way. This missed our marks. A search with twice the effort, from another seed, found a lower form, by over 0.02 J/m², in 3 of 34 films with an ending or moved ions that keep their phase. The largest gain was 0.09 J/m², or 8% of their mean surface energy. The records give the forms so found, but a film with no such start may have missed as much. One-shot gaps are wider than self-consistent ones by 10% in TiO2, 32% in CeO2, and within 5% of them in our other compounds that had both."], "members": [{"member": "HfO2", "r²SCAN+rVV10": 4.2, "one-shot HSE06": 5.35}, {"member": "ZrO2", "r²SCAN+rVV10": 3.84, "one-shot HSE06": 4.96}, {"member": "Hf0.5Zr0.5O2", "r²SCAN+rVV10": 3.84, "one-shot HSE06": 4.99}], "agreement": {"margin": 0.05, "one-shot HSE06 against r²SCAN+rVV10": {"on_each_member's_sign": {"agree": 3, "disagree": 0}, "on_each_pair's_order": {"agree": 2, "disagree": 0, "too_close_to_tell": 1}, "mean_difference": 1.14, "mean_absolute_difference_as_percent_of_the_mean_size": 28.8, "mean_absolute_difference_in_changes_between_members_as_percent_of_their_mean_size": 8.3}}}, {"quantity": "the crystal's ionisation energy through the film's faces, as their mean, in eV", "methods_and_checks": ["Single points, in VASP unless another code is named, on r²SCAN+rVV10 structures that the learned potential PET-MAD searched, at 0 K with static nuclei. One-shot HSE06 is HSE06's energy and levels on r²SCAN+rVV10's orbitals, without self-consistency. The crystals' ionisation energies in HSE06, one-shot or self-consistent, against 9 from photoemission on oxides and GaN: 7% off on average (our mark is 10%), and 3 are too large in size; the changes between them are 71% off (mark 50%), and 24 of 27 go the right way. This missed our marks. A search with twice the effort, from another seed, found a lower form, by over 0.02 J/m², in 3 of 34 films with an ending or moved ions that keep their phase. The largest gain was 0.09 J/m², or 8% of their mean surface energy. The records give the forms so found, but a film with no such start may have missed as much. One-shot gaps are wider than self-consistent ones by 10% in TiO2, 32% in CeO2, and within 5% of them in our other compounds that had both."], "members": [{"member": "HfO2", "r²SCAN+rVV10": 8.86, "one-shot HSE06": 9.59}, {"member": "ZrO2", "r²SCAN+rVV10": 8.8, "one-shot HSE06": 9.53}, {"member": "Hf0.5Zr0.5O2", "r²SCAN+rVV10": 8.83, "one-shot HSE06": 9.56}], "agreement": {"margin": 0.05, "one-shot HSE06 against r²SCAN+rVV10": {"on_each_member's_sign": {"agree": 3, "disagree": 0}, "on_each_pair's_order": {"agree": 1, "disagree": 0, "too_close_to_tell": 2}, "mean_difference": 0.73, "mean_absolute_difference_as_percent_of_the_mean_size": 8.3, "mean_absolute_difference_in_changes_between_members_as_percent_of_their_mean_size": null}}}, {"quantity": "the energy of the change from the bare film, against free HCl and H2O at 0 K, in eV for each (O replaced by 2 Cl)", "methods_and_checks": ["Single points, in VASP unless another code is named, on r²SCAN+rVV10 structures that the learned potential PET-MAD searched, at 0 K with static nuclei. One-shot HSE06 is HSE06's energy and levels on r²SCAN+rVV10's orbitals, without self-consistency. It hasn't been checked against measurements. A search with twice the effort, from another seed, found a lower form, by over 0.02 J/m², in 3 of 34 films with an ending or moved ions that keep their phase. The largest gain was 0.09 J/m², or 8% of their mean surface energy. The records give the forms so found, but a film with no such start may have missed as much."], "members": [{"member": "HfO2", "r²SCAN+rVV10": -2.419, "r²SCAN": -2.207, "PBEsol": -2.064, "LDA": -2.272, "one-shot HSE06": -2.128}, {"member": "ZrO2", "r²SCAN+rVV10": -2.351, "r²SCAN": -2.147, "PBEsol": -1.984, "LDA": -2.203, "one-shot HSE06": -2.07}, {"member": "Hf0.5Zr0.5O2", "r²SCAN+rVV10": -2.387, "r²SCAN": -2.178, "PBEsol": -2.026, "LDA": -2.241, "one-shot HSE06": -2.101}], "agreement": {"margin": 0.03, "all methods": {"on_each_member's_sign": {"agree": 3, "disagree": 0}, "on_each_pair's_order": {"agree": 2, "disagree": 0, "too_close_to_tell": 1}}, "r²SCAN against r²SCAN+rVV10": {"on_each_member's_sign": {"agree": 3, "disagree": 0}, "on_each_pair's_order": {"agree": 2, "disagree": 0, "too_close_to_tell": 1}, "mean_difference": 0.208, "mean_absolute_difference_as_percent_of_the_mean_size": 8.7, "mean_absolute_difference_in_changes_between_members_as_percent_of_their_mean_size": 11.8}, "PBEsol against r²SCAN+rVV10": {"on_each_member's_sign": {"agree": 3, "disagree": 0}, "on_each_pair's_order": {"agree": 3, "disagree": 0}, "mean_difference": 0.361, "mean_absolute_difference_as_percent_of_the_mean_size": 15.1, "mean_absolute_difference_in_changes_between_members_as_percent_of_their_mean_size": 17.6}, "LDA against r²SCAN+rVV10": {"on_each_member's_sign": {"agree": 3, "disagree": 0}, "on_each_pair's_order": {"agree": 3, "disagree": 0}, "mean_difference": 0.147, "mean_absolute_difference_as_percent_of_the_mean_size": 6.2, "mean_absolute_difference_in_changes_between_members_as_percent_of_their_mean_size": 2.9}, "one-shot HSE06 against r²SCAN+rVV10": {"on_each_member's_sign": {"agree": 3, "disagree": 0}, "on_each_pair's_order": {"agree": 2, "disagree": 0, "too_close_to_tell": 1}, "mean_difference": 0.286, "mean_absolute_difference_as_percent_of_the_mean_size": 12.0, "mean_absolute_difference_in_changes_between_members_as_percent_of_their_mean_size": 14.7}}}, {"quantity": "the mean surface stress, in N/m", "methods_and_checks": ["Single points, in VASP unless another code is named, on r²SCAN+rVV10 structures that the learned potential PET-MAD searched, at 0 K with static nuclei. One-shot HSE06 is HSE06's energy and levels on r²SCAN+rVV10's orbitals, without self-consistency. It hasn't been checked against measurements. A search with twice the effort, from another seed, found a lower form, by over 0.02 J/m², in 3 of 34 films with an ending or moved ions that keep their phase. The largest gain was 0.09 J/m², or 8% of their mean surface energy. The records give the forms so found, but a film with no such start may have missed as much."], "members": [{"member": "HfO2", "r²SCAN+rVV10": -0.43}, {"member": "ZrO2", "r²SCAN+rVV10": -0.46}, {"member": "Hf0.5Zr0.5O2", "r²SCAN+rVV10": -0.5}]}]}